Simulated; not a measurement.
{"property": "core-level binding energies and their shifts (XPS)", "surface": "bare CoSi₂(111), ending in a Si–Co–Si trilayer", "species": "CpH (cyclopentadiene), adsorbed whole. 2 of its C are each bonded to 1 Si of the surface; 2 of its C are each bonded to 1 Co of the surface.", "structure_from": "r²SCAN+rVV10 in our DFT code relaxed it, after a search with a learned potential. It's the lowest structure found in which the adsorbate stays whole, and its reactions, which may lead lower, weren't searched for. In that functional it lies at -1.55 eV from the clean slab and the free adsorbate.", "series": ["Core levels after adsorption of CpH on bare silicides and aluminides, changing the compound"], "slab": "The slab was cut from the bulk crystal, with 3 Si–Co–Si trilayers. The lowest is held at the bulk's places. Here its cell has 54 Si, 27 Co, 5 C and 6 H in all, on 1.10 nm², which makes 0.91 of the added species per nm².", "definition": "A binding energy is the energy that takes one electron out of that atom's core shell, with the other electrons relaxed and the nuclei held, as in the main line of an X-ray photoelectron spectrum (XPS). It counts from the Fermi level. For a shift from a gas, the clean face's work function is added. A shift is this line less the other, so that a positive one is a higher binding energy. Its initial-state part is the change in the depth of the shell's Kohn–Sham level without a hole, and its final-state part is the rest, which is negative where the hole is better screened. Satellites, multiplets and vibrations are left out.", "method": "Plane-wave PAW DFT in VASP 6.6.1, in r²SCAN, RPBE and PBEsol, all on that one structure, with a cutoff of 450 eV, real-space projectors, Gaussian smearing of 0.15 eV, a shifted 3×3 mesh, and the Coulomb kernel cut off across the vacuum. The PAW files are Si_GW, Co, C and H. Each energy is the difference of two self-consistent total energies, with and without the hole (ΔSCF). The hole is spherical and has no spin, and the rest of the core is frozen. The runs have no spin. The electron goes to the Fermi level. Our own classical correction, for a charge and its mirror image with the calculated dipole, takes out the repulsion of the hole's periodic images. Charges are Bader's, from critic2, and count the hole's own. They're only a rough guide to a shift, since a hole makes its atom's basin swell, and the border between two atoms of one element moves easily. So a species' gain of Bader electrons overstates what the hole draws from the slab, most of all where its atom is bonded to the surface. A bond here is a distance within about 0.4 Å of the sum of two covalent radii.", "scale": "The calculation gives only differences, so each functional is made to match one measured line of each element, which no shift depends on: C 1s at 290.84 eV in CH4 gas (as given by Wang and Chong, 2025); Co 2p3/2 at 778.06 eV from the Fermi level in CoTe₂ (as given by Shelke et al., 2025); Si 2p3/2 at 107.1 eV in SiH4 gas (our estimate from the 107.3 eV that Ozaki et al., 2016 give for Si 2p, which we take for the doublet's centre).", "known_errors": "Our lab check was on faces of metals, clean and with atoms or small molecules. r²SCAN missed 19 measured shifts of the substrate's own top atoms by 0.07 eV on average, or 20% of their mean size (RPBE by 0.06 eV and PBEsol by 0.06 eV), and by 0.1 at most, and had the right sign in 15 of the 15 of 0.2 eV or more. It missed 34 binding energies by 0.20 eV on average, or 0.05% (RPBE by 0.26 eV and PBEsol by 0.27 eV), and by 0.7 at most. In a change of those from one species or surface to another it missed by 0.29 eV, or 23% of the changes' mean size. That met our own marks. It had no case like this one, with such a species on this sort of substrate, so these values' errors may be larger. The scale of Co is set in a metallic crystal, and carries over to other materials less well. On such scales r²SCAN's binding energies of gases were off from measurements by -0.1 to +0.1 eV for Sn, -1.2 to -0.3 eV for Ti, -1.1 to -0.3 eV for Cr, +0.3 to +0.4 eV for Fe and +0.2 to +0.9 eV for Co (at most 0.3%), and no other element was tested. A distance between such a line and another element's has that error too, and shifts between like compounds should be surer. On the molecules by which we chose the PAW files, r²SCAN's shifts differed on average from those of all-electron PySCF, whose whole core relaxes, by 0.05 eV for C (1%; 10 molecules; 0.03 eV in the final-state part alone), 0.04 eV for Co (5%; 2 molecules; 0.17 eV in the final-state part alone) and 0.18 eV for Si (7%; 6 molecules; 0.11 eV in the final-state part alone). In tests on Al, Cu or Ru, a line moved by 0.02 eV on average and 0.07 at most with the holes twice as far apart, at the same coverage (6 holes, in PBEsol); by 0.01 eV on average and 0.02 at most with a finer k-mesh (6 holes, in PBEsol); by 0.04 eV on average and 0.14 at most with a cutoff of 600 eV and exact projectors (6 holes, in r²SCAN). At the top of a tall species the holes' distance moved one by 0.11 eV. No thicker slab of a metal was tested. No shift of a surface species from a free molecule was checked against measurements, and such a one also has the error of the face's vacuum level. The lines are for this coverage, and include the field of the species in the other cells. In three PBEsol tests outside metals, a quarter of the coverage moved a line by 0.14 to 0.37 eV, or 14 to 27% of the species' change to the vacuum level. A line also depends on its structure: bonds 0.02 Å shorter moved one molecule's Hf 4f by 0.22 eV.", "substrate": {"about": "Its own lines are of a hole in a supercell of 81 atoms of the bulk crystal, at the slab's calculated lattice. The scales' crystals have lattices of their own, so even a pure metal's line can differ a little from the one that sets its scale.", "binding_energy_eV": {"Co 2p3/2": {"r²SCAN": 778.54, "RPBE": 778.61, "PBEsol": 778.59}, "Si 2p3/2": {"r²SCAN": 99.39, "RPBE": 99.5, "PBEsol": 99.58}}, "clean_face's_work_function_eV": {"r²SCAN": 5.29, "RPBE": 5.06, "PBEsol": 5.2}, "work_function_with_the_species_in_r²SCAN_eV": 4.41}, "lines": [{"line": "C 1s", "atom": "C1", "which_is": "C in CpH, bonded to H and 2 C, and to Co of the surface", "atoms_like_it_with_itself": 2, "bond_lengths_ang": {"H": [1.08], "C": [1.39, 1.5], "surface Co": [2.19]}, "height_over_the_clean_face's_outermost_heavy_atom_ang": 1.7, "binding_energy_eV": {"r²SCAN": 283.98, "RPBE": 284.02, "PBEsol": 284.15}, "shifts": [{"from": "free CpH's C bonded to H and 2 C (the mean of 2 such atoms, at 290.32 eV in r²SCAN)", "eV": {"r²SCAN": -1.04, "RPBE": -1.18, "PBEsol": -1.06}, "initial-state_part_in_r²SCAN_eV": 2.16, "final-state_part_in_r²SCAN_eV": -3.2}], "in_r²SCAN": {"bader_charge_without_and_with_the_hole_e": [-0.18, -1.23], "species'_gain_of_bader_electrons_with_the_hole": 0.79, "correction_for_the_hole's_images_already_included_eV": -0.01}}, {"line": "C 1s", "atom": "C2", "which_is": "C in CpH, bonded to H and 2 C, and to Si of the surface", "atoms_like_it_with_itself": 2, "bond_lengths_ang": {"H": [1.09], "C": [1.5, 1.55], "surface Si": [1.94]}, "height_over_the_clean_face's_outermost_heavy_atom_ang": 1.9, "binding_energy_eV": {"r²SCAN": 283.74, "RPBE": 283.82, "PBEsol": 283.93}, "shifts": [{"from": "free CpH's C bonded to H and 2 C (the mean of 2 such atoms, at 290.01 eV in r²SCAN)", "eV": {"r²SCAN": -0.98, "RPBE": -1.09, "PBEsol": -1.01}, "initial-state_part_in_r²SCAN_eV": 1.63, "final-state_part_in_r²SCAN_eV": -2.61}], "in_r²SCAN": {"bader_charge_without_and_with_the_hole_e": [-0.55, -1.29], "species'_gain_of_bader_electrons_with_the_hole": 0.65, "correction_for_the_hole's_images_already_included_eV": -0.02}}, {"line": "C 1s", "atom": "C3", "which_is": "C in CpH, bonded to 2 H and 2 C", "atoms_like_it_with_itself": 1, "bond_lengths_ang": {"H": [1.09, 1.09], "C": [1.55, 1.55]}, "height_over_the_clean_face's_outermost_heavy_atom_ang": 2.3, "binding_energy_eV": {"r²SCAN": 284.28, "RPBE": 284.35, "PBEsol": 284.41}, "shifts": [{"from": "free CpH's C bonded to 2 H and 2 C", "eV": {"r²SCAN": -1.37, "RPBE": -1.49, "PBEsol": -1.4}, "initial-state_part_in_r²SCAN_eV": 1.28, "final-state_part_in_r²SCAN_eV": -2.65}], "in_r²SCAN": {"bader_charge_without_and_with_the_hole_e": [-0.01, -1.03], "species'_gain_of_bader_electrons_with_the_hole": 0.59, "correction_for_the_hole's_images_already_included_eV": -0.04}}, {"line": "Co 2p3/2", "atom": "Co4", "which_is": "surface Co bonded to 7 Si, and to 2 C of the species", "atoms_like_it_with_itself": 1, "bond_lengths_ang": {"Si": "2.25 to 2.46", "species C": [2.19, 2.19]}, "height_over_the_clean_face's_outermost_heavy_atom_ang": -0.4, "binding_energy_eV": {"r²SCAN": 778.44, "RPBE": 778.51, "PBEsol": 778.51}, "shifts": [{"from": "the substrate's own line", "eV": {"r²SCAN": -0.1, "RPBE": -0.1, "PBEsol": -0.08}, "initial-state_part_in_r²SCAN_eV": 0.01, "final-state_part_in_r²SCAN_eV": -0.11}], "in_r²SCAN": {"bader_charge_without_and_with_the_hole_e": [-0.73, -0.52], "correction_for_the_hole's_images_already_included_eV": 0.0}}, {"line": "Si 2p3/2", "atom": "Si5", "which_is": "surface Si bonded to 3 Co and 2 Si, and to C of the species", "atoms_like_it_with_itself": 2, "bond_lengths_ang": {"Co": [2.27, 2.28, 2.38], "Si": [2.52, 2.59], "species C": [1.94]}, "height_over_the_clean_face's_outermost_heavy_atom_ang": 0.1, "binding_energy_eV": {"r²SCAN": 99.12, "RPBE": 99.23, "PBEsol": 99.32}, "shifts": [{"from": "the substrate's own line", "eV": {"r²SCAN": -0.27, "RPBE": -0.27, "PBEsol": -0.25}, "initial-state_part_in_r²SCAN_eV": -0.27, "final-state_part_in_r²SCAN_eV": 0.0}], "in_r²SCAN": {"bader_charge_without_and_with_the_hole_e": [1.01, -0.03], "correction_for_the_hole's_images_already_included_eV": 0.0}}], "agreement_of_the_functionals": {"shifts_whose_sign_they_agree_on": 4, "shifts_whose_sign_they_disagree_on": 0, "other_shifts_within_0.1_eV_of_zero_in_one_or_more": 1, "their_mean_span": "0.08 eV, or 11% of the shifts' mean size"}, "clean_face's_top_atoms'_binding_energies_in_r²SCAN_eV": ["Si bonded to 3 Co and 3 Si, 0.0 Å deep: 98.54", "Co bonded to 7 Si, 0.7 Å deep: 778.24", "Si bonded to 4 Co and 3 Si, 1.4 Å deep: 99.23", "Si bonded to 4 Co, 2.9 Å deep: 99.33"], "structure": {"about": "In Å, with z along the outward normal. The atoms with lines are numbered, and the rest of the species and the slab's nearest atoms follow.", "cell_ang": [[11.259, 0.0, 0.0], [-5.629, 9.75, 0.0], [0.0, 0.0, 21.0]], "atoms": ["C1 0.00 0.00 0.00", "C2 1.47 0.21 0.20", "C3 1.56 1.71 0.58", "Co4 -0.28 0.64 -2.08", "Si5 -0.09 2.97 -1.62", "C -0.70 1.21 0.00", "C 0.22 2.38 0.20", "H -1.77 1.30 0.13", "H -0.13 3.10 0.93", "H 2.44 2.21 0.15", "H 1.67 1.77 1.66", "H 1.92 -0.46 0.94", "H -0.46 -0.97 0.14", "Si 1.83 -0.36 -1.61", "Si -2.21 -0.48 -1.79", "Co 1.75 3.97 -2.51", "Co -2.01 3.96 -2.36", "Si -0.15 -1.45 -3.09", "Si -2.02 1.80 -3.09", "Si 1.62 1.73 -3.01", "Si 3.64 2.90 -1.88", "Si -0.17 0.70 -4.54", "Si -0.16 5.07 -3.13", "Si -3.90 2.89 -1.70", "Si -0.14 -3.62 -1.70", "Co 3.62 0.73 -2.51", "Co -2.03 -2.57 -2.36", "Co -3.93 0.73 -2.36"]}, "run_times": ["the ground state of a slab in VASP, in PBEsol and then RPBE and then r²SCAN (92 atoms): 2,342 s on 16 vCPUs (AMD EPYC).", "a core hole of a slab in VASP, in PBEsol and then RPBE and then r²SCAN, 5 runs (92 atoms): 963 to 1,597 s each on 16 vCPUs (AMD EPYC, Intel Xeon)."]}